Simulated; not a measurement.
{"formula": "HfZrCTe", "space_group": "P-6m2", "property": "optical response and colour of a metal", "method": {"name": "r²SCAN", "program": "dft", "known_error": "In our tests on 21 metals, its reflectance near 633 nm missed the measured one by 4 percentage points in the median, but by 19 to 28 in copper, TiN and AuAl₂, and in an earlier test by 38 in VN."}, "notes": ["The spectrum is that of independent particles, without local fields or spin–orbit coupling. The free electrons' damping isn't calculated, but taken as 0.1 eV. The transitions between bands are smeared by 0.1 eV, and their lifetimes, which would smooth peaks and dips, are left out.", "A reflectance is a flat surface's at normal incidence, and the colour is that of its mirror reflection in daylight. They and ε are means over polarisations. The film is free-standing and has that mean ε, and the sunlight is AM1.5G. The sphere is far smaller than the wavelength, and a value for a range is a mean over photon energy.", "The lowest plasmon is taken as the first energy at which ε₁ rises through zero with an ε₂ under 2, or under 5 if that zero is sharp. The strongest peak of energy loss can lie far higher. Over 8 eV ε₁ often grazes zero, so the plasmon can be many eV wide, and another zero could have counted. Its energy hasn't been tested against measurement."], "structure": {"cell": {"a": 3.541, "c": 13.187}, "sites": [["Hf", "2g", 0, 0, 0.3388], ["Zr", "2h", "1/3", "2/3", 0.1628], ["C", "2i", "2/3", "1/3", 0.2552], ["Te", "1a", 0, 0, 0], ["Te", "1d", "1/3", "2/3", 0.5]], "relaxed_in": "r²SCAN", "starting_structure": "a calculated one from the Open Quantum Materials Database"}, "values": {"unscreened_plasma_energy_of_free_electrons_eV": 3.34, "least_unscreened_plasma_energy_over_polarisations_eV": 2.89, "polarisation_of_plasmon_and_onset": "across c", "lowest_plasmon_eV": 19.07, "interband_onset_eV": null, "reflectance_percent": {"450 nm": 35, "550 nm": 42, "633 nm": 50, "650 nm": 51}, "permittivity_at_633_nm": {"ε1": 0.01, "ε2": 14}, "interband_ε2": {"0.5 eV": 41, "0.75 eV": 36, "1 eV": 29, "1.25 eV": 26, "1.5 eV": 21, "2 eV": 13, "3 eV": 9.5, "5 eV": 13}, "colour_CIELAB": {"L*": 71, "a*": 5, "b*": 10, "C*": 11}, "sunlight_absorbed_by_an_opaque_piece_percent": 50, "daylight_through_a_10_nm_film_percent": 39, "width_of_hyperbolic_range_eV": 0.0, "absorption_of_a_small_sphere_in_water_um2_per_um3": {"400 to 700 nm": 18, "700 to 1350 nm": 5.9}, "mean_interband_ε2_from_800_to_2500_nm": 30}, "ground_state": {"method": "r²SCAN", "program": "dft", "energy_above_hull_meV_per_atom": 65, "magnetic_order": "none"}, "notes_on_the_results": {"notes": ["The free electrons' plasma energy is 3.34 eV (3.5 across c and 2.9 along c). The plasmon is given for light polarised across c, where the crystal conducts best. That polarisation's ε₁ first rises through zero at 1.08 eV, but with an ε₂ of 31 that is too damped to count as a plasmon. The lowest zero that is sharp, or has little loss, is the plasmon at 19.07 eV.", "Up to 8 eV, the mean ε₂ of the transitions between bands has a local peak of 13 at 4.9 eV. For light polarised across c, the ε₂ of the transitions between bands is already over 1 at 0.3 eV, the lowest energy that is looked at, so no onset is given. A clear window, in which it stays under 1 just above the plasmon, is looked for only where the plasmon lies under 5 eV.", "At 633 nm, by axis, ε is −3.4 + 13i across c and 6.9 + 16i along c. Depending on the polarisation, it reflects 53% across c and 45% along c, a contrast of 8 points.", "Between 0.5 and 5 eV, a small sphere of it in water absorbs with its most prominent peak at 2.38 eV, where its cross-section for each volume is 21 μm² per μm³ and ε is 0.24 + 8.6i for the polarisation that absorbs most. By 5 eV that cross-section has risen further, to 37. The sphere's plasmon needs ε₁ near −3.5 and a small ε₂.", "From 1.10 eV to 2.35 eV, ε₁ is negative for one polarisation and positive for another, and that is the widest of several such stretches. But to count as hyperbolic it has to be larger in size than ε₂ in both, and no such range is 0.05 eV wide. Within that stretch it comes nearest at 1.84 eV, where ε is −4.8 + 15i across c and 7.9 + 16i along c."]}, "run_times": {"this_property": ["r²SCAN single point with independent-particle optics (8 atoms, 576 k-points, 122 bands, k·p interpolation between the k-points): 2.4 min on 4 vCPUs (Intel Xeon)."]}}